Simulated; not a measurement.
{"formula": "LuCo3B2", "space_group": "P6/mmm", "property": "relaxed structure and ground state", "method": {"name": "optB86b-vdW", "program": "VASP 6.6.1", "in_general": "The crystal is relaxed with density functional theory in VASP, a plane-wave PAW code, using optB86b-vdW, a nonlocal van der Waals functional, with spin. DFT starts from a learned potential's guess (PET-MAD or PET-OMat) where that lies near the starting structure, and from the starting structure too where the guess goes far. A few collinear magnetic orders are tried wherever a moment survives, and the relaxation keeps the starting symmetry unless such an order lowers it. All this is at 0 K, for perfectly ordered crystals, without zero-point energy, spin–orbit coupling or a Hubbard U. VASP gives the energies, forces and stresses, and our own optimiser moves the atoms and the cell, with the stress corrected for the finite cutoff."}, "structure": {"cell": {"a": 4.909, "c": 3.012}, "sites": [["Lu", "1a", 0, 0, 0], ["Co", "3g", 0.5, 0, 0.5], ["B", "2c", "1/3", "2/3", 0]], "relaxed_in": "optB86b-vdW", "starting_structure": "a measured one from the Crystallography Open Database", "before_relaxation": {"space_group": "P6/mmm", "cell": {"a": 4.959, "c": 3.035}, "sites": [["Lu", "1a", 0, 0, 0], ["Co", "3g", 0.5, 0, 0.5], ["B", "2c", "1/3", "2/3", 0]]}}, "values": {"volume_Å3_per_atom": 10.48, "density_g_per_cm3": 9.86, "formation_energy_eV_per_atom": -0.555, "band_gap_eV": 0.0, "magnetic_order": "none"}, "measured": ["Measured at an unlisted temperature: a = 4.959 Å and c = 3.035 Å (Dopovidi Akademii Nauk Ukrains'koi RSR, Seriya A: Fiziko-Tekhnichni ta Matematichni Nauki, page 939, 1969; COD 1510620). The relaxed volume is 2.8% smaller."], "notes_on_the_results": {"notes": ["Relaxed LuCo₃B₂: space group P6/mmm, 6 atoms in the primitive cell, 10.48 Å³ per atom, 9.86 g/cm³", "Neighbours: Lu has 6 B at 2.83 Å, 12 Co at 2.88 Å and 2 Lu at 3.01 Å. Co has 4 B at 2.07 Å, 4 Co at 2.45 Å and 4 Lu at 2.88 Å. B has 6 Co at 2.07 Å and 3 Lu at 2.83 Å [BCo₆Lu₃ tricapped trigonal prism].", "Formation energy: −0.555 eV per atom, from hcp Lu (space group P6_3/mmc), ferromagnetic hcp Co (space group P6_3/mmc) and α-rhombohedral B (space group R-3m).", "Magnetism: no moments. No lower state came from starting with parallel or opposed spins.", "Band gap (optB86b-vdW): none, so it is a metal. The density of states at the Fermi level, averaged over about 0.1 eV, is 0.49 per eV per atom."]}, "run_times": {"this_calculation": ["VASP, optB86b-vdW single point, 14 runs: from 17 s (6 atoms, 539 k-points, light settings) to 4.3 min (12 atoms, 264 k-points, spin-polarised, light settings) on 16 vCPUs, summing to 20 min.", "The learned potential PET-OMat, finite-difference Hessian to precondition DFT's relaxation, 2 runs (6 atoms): 11 to 14 s each on 4 vCPUs (Intel Xeon).", "VASP, optB86b-vdW relaxation, 2 runs (6 atoms): 2.7 min (832 k-points, 3 steps) and 3.0 min (360 k-points, 5 steps) on 16 vCPUs (AMD EPYC).", "VASP, optB86b-vdW single point with band energies (6 atoms, 832 k-points, bands at 168 k-points): 60 s on 16 vCPUs (AMD EPYC).", "Together these used 7.1 vCPU-hours."]}}